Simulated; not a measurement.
{"step": "Hf(NH)Br* + H* → Hf(NH)* + HBr*", "face": "HfN(100)", "about": "Part of a network of reactions for the thermal atomic layer deposition of HfN on itself. The slab was cut from the crystal at rev-vdW-DF2's lattice (a = 4.529 Å), and is 6.9 Å thick, with its lowest 50% of atoms held and Hf and N outermost. In rev-vdW-DF2 it had the lowest surface energy of 6 endings with the film's own formula, of 6 low-index faces that aren't polar, each in its smallest cell. In rev-vdW-DF2's tests of this slab with Cl, CO and an adatom, a finer k-mesh than the energies' moved an energy of adsorption by up to 0.02 eV (1.1%), a wider cell (where the site was the same) by 0.01 eV (0.6%), and more held layers by 0.07 eV (3.0%), where the percentages are of those energies' mean size. Its low work function can bring the program's warning of density in the vacuum, but 7.5 Å more vacuum moved the energies of NH₃, NH₂ and Br by at most 0.001 eV (0.1% of their binding). Vibrations are taken on a rigid slab, so by the reduced mass the stretch of a bond to one of its N, other than H's, can be a quarter or more too low.", "method": "Plane-wave PAW DFT in our DFT code. rev-vdW-DF2 made the structures and vibrations, from starts that learned potentials proposed, and r²SCAN+rVV10, optB88-vdW and RPBE are single points on those structures. optB88-vdW is close kin to rev-vdW-DF2, so their agreement shows little, and RPBE has no dispersion, so it binds large fragments too weakly. A star marks what is adsorbed. Each fragment is alone in its cell on a clean face, where a film that grows is crowded and rough. Energies are electronic, with no zero-point energy unless they say so. The slab is Hf40N40, with its lowest 40 atoms held, in a cell of 1.03 nm² by 25 Å, with a dipole correction. Its k-mesh is 2×2 shifted for structures and 3×3 for energies, which are extrapolated from a Gaussian smearing of 0.2 eV. Each energy had a search for lower electronic states. rev-vdW-DF2's also tested for a magnet, and the other methods have spin only where it found one. Wavenumbers are with the slab held still, so by the reduced mass the stretch of a bond to one of its atoms is too low, by up to about half where that atom is much the lighter. Reactants and products are each at their lowest found, and apart, from runs that aren't among those timed here. Atoms count as bonded within 1.22 times the sum of their covalent radii plus 0.1 Å, and hollows of different stacking aren't told apart.", "search": "The learned potential PET-MAD began 36 scans and 80 guesses with the bonds half made, and refined the lowest. Another learned potential climbed from 32 copies of the lowest tops. DFT tried 1 of the lowest paths, and a lower one may exist. Moves between sites and conformers are taken to be faster than the step. One calculator jumped between all these structures, which is the likely cause of any warning on its trajectory's energy.", "known_errors": ["Against 15 barriers of small molecules on Ru, Rh, Ir and NiAl, derived from measurements (three are those of functionals that match molecular beams, one of them RPBE), the mean absolute error was 0.41 eV (46% of the mean size) in rev-vdW-DF2, 0.50 (55%) in r²SCAN+rVV10, 0.35 (39%) in optB88-vdW and 0.16 (18%) in RPBE. On average rev-vdW-DF2 put the 7 from the gas 0.56 eV (77%) too low, the 5 splittings on the surface 0.29 eV (31%) too low and the 3 recombinations 0.28 eV (22%) too high. In rev-vdW-DF2, 29 differences between them of over 0.2 eV (0.87 on average) were 58% off, and 86% had the right sign. So rev-vdW-DF2 missed our pass mark (0.2 eV and 25%, with differences under 50% off and 85% right in sign). RPBE met it. Trends between faces are barely tested. No measured case had a halogen, a precursor or a large ligand, or was on Mo or a silicide.", "In all 26 whole reactions that were checked against tabulated enthalpies (of metal halides, carbonyls and RuO₄), all four methods put the way from the gaseous precursor to the film too far uphill, by a mean 1.6 to 1.9 eV a molecule (47% to 57% of the mean size). Their spread doesn't show this error, and how it's shared among the steps is unknown.", "A random 162 steps were searched again on PET-MAD alone, about three times as hard and from another seed. In rev-vdW-DF2 its top was over 0.1 eV lower (about 14% of a typical barrier) in 24, and that much higher in 11. Only 10 of the lower ones were converged saddles that lead to the products, and those were at most 0.5 eV lower.", "As a test of the program alone, VASP made r²SCAN+rVV10 single points on the same structures for 1099 steps of smaller fragments without spin. Its barriers differed from our DFT code's by a mean 0.004 eV (0.6% of their mean size), and by at most 0.03."], "outcome": "On the lowest proposed path DFT couldn't converge this step's saddle, so the barrier is only an estimate, which may be too high or too low. The top is no stationary point: DFT relaxed it with its reacting coordinates held where PET-MAD's path was highest, and with springs on any other bond within the adsorbate that was about to part. Its distances from the slab were held too, as a first relaxation slid away from that point or was otherwise unsound. ", "in_rev-vdW-DF2": {"apart": {"Hf(NH)Br*": "Hf to 4 Hf and 1 N; Br to 1 Hf; N to 1 Hf", "H*": "H to 1 Hf", "Hf(NH)*": "Hf to 4 Hf and 1 N; N to 1 Hf"}, "at_the_top": {"bonds_to_the_slab_Å": {"Hf1–N(s)": [2.08], "Hf1–Hf(s)": [3.08, 3.15, 3.2, 3.21], "N3–Hf(s)": [2.12]}, "own_bonds_Å": {"Hf1–N3": 1.96, "N3–H4": 1.02, "Br2–H5": 1.44}, "bader_charge_e": -0.27, "bader_charges_e": {"Hf1": 0.95, "Br2": -0.2, "N3": -1.45, "H4": 0.35, "H5": 0.08}, "work_function_eV": {"clean": 2.87, "with_it": 2.89}, "d_band_centre_of_the_bonded_atoms_when_clean_eV": 1.44, "largest_move_of_a_slab_atom_Å": 0.21, "wavenumbers_cm-1": "232i 202i 4 19 26 62 85 155 166 255 414 519 635 2375 3416", "structure_Å": "Hf1 0.00 0.00 2.10; Br2 -1.91 -2.43 4.16; N3 -1.73 0.91 2.16; H4 -2.36 1.10 2.95; H5 -2.44 -2.86 5.42; Hf(s) -0.99 -2.07 -0.05; Hf(s) 1.10 2.09 -0.05; Hf(s) -2.04 1.07 0.06; Hf(s) 2.11 -1.01 -0.08; N(s) 0.03 0.03 0.02"}}, "notes": ["HBr* has no energy, as it relaxed to Br* + H*."], "doubts": ["Some of these results are doubtful; see the notes after them."], "notes_on_the_results": {"doubts": ["No minimum was found for HBr on this face, so the barrier leaves out the products. With HBr as a gas they lie 3.75 eV above the reactants in rev-vdW-DF2, and 0.22 eV above this top, so freeing it takes at least that much more."]}, "run_times": ["a search for a fragment's poses with the learned potential PET-MAD (84 atoms): 349 s on 16 vCPUs (Intel Xeon).", "a search for a step's saddles with the learned potential PET-MAD (85 atoms): 1,350 s on 16 vCPUs (Intel Xeon).", "rev-vdW-DF2 search for a saddle and its ends in our DFT code, with the learned potential PET-MAD choosing the steps, 2 runs (85 atoms): 1,089 to 6,126 s each on 16 vCPUs (AMD EPYC, Intel Xeon).", "rev-vdW-DF2 relaxation of a slab in our DFT code (80 atoms): 41 s on 16 vCPUs (AMD EPYC).", "rev-vdW-DF2 single point on a slab in our DFT code, with a search for lower electronic states, 3 runs (80 to 85 atoms): 50 to 1,597 s each on 16 vCPUs (AMD EPYC, Intel Xeon).", "r²SCAN+rVV10 single point on a slab in our DFT code, with a search for lower electronic states, 2 runs (80 to 85 atoms): 185 to 266 s each on 16 vCPUs (AMD EPYC).", "optB88-vdW single point on a slab in our DFT code, with a search for lower electronic states, 2 runs (80 to 85 atoms): 68 to 109 s each on 16 vCPUs (AMD EPYC, Intel Xeon).", "RPBE single point on a slab in our DFT code, with a search for lower electronic states, 2 runs (80 to 85 atoms): 60 to 62 s each on 16 vCPUs (AMD EPYC).", "searches for saddles and their ends with a learned potential, and not DFT (85 atoms): 33 s on one shared H100.", "rev-vdW-DF2 relaxation of a held top in our DFT code, with the learned potential PET-MAD choosing the steps (85 atoms): 162 s on 16 vCPUs (AMD EPYC).", "rev-vdW-DF2 force constants of an adsorbate by finite differences in our DFT code (85 atoms): 1,165 s on 16 vCPUs (Intel Xeon)."]}